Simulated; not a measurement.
{"formula": "Mg3Au", "space_group": "P-3c1", "property": "surface energy and work function", "of": {"face": "(1 0 -1 1)", "termination": "half a plane of MgAu, with Mg at 0.09 Å beneath it as cut"}, "method": {"name": "r²SCAN on a slab", "program": "dft", "known_error": "In our r²SCAN tests, work functions were 0.2 eV too low on average and up to 0.7 (37 faces of 16 crystals), and five elements' mean surface energies within 21% of measurement; compounds' are untested."}, "notes": ["The surface stress is rough: in our test on one face of a metal, it went from 0.8 to 1.9 N/m with the mesh and the thickness.", "The cut leaves half of one plane on each side, and a face that ends in a whole plane can have very different values.", "The cut breaks 22.6 Mg–Mg (3.00 to 3.24 Å) and 20.3 Mg–Au (2.72 to 3.39 Å) bonds per nm², for the two new faces together.", "The slab is bare and stoichiometric. A learned potential (PET-OMat) chose its cut and starting positions, from which r²SCAN relaxed it, with its middle held. A reconstruction may have been missed, and no other thickness was tried.", "The values leave out spin–orbit coupling."], "caution": "Some of these results are doubtful; see the notes after them.", "structure": {"cell": {"a": 8.058, "c": 8.49}, "sites": [["Mg", "2a", 0, 0, 0.25], ["Mg", "4d", "1/3", "2/3", 0.1848], ["Mg", "12g", 0.0536, 0.3662, 0.4216], ["Au", "6f", 0.661, 0, 0.25]], "relaxed_in": "r²SCAN", "starting_structure": "a measured one from the Crystallography Open Database", "slab": {"atoms": 96, "thickness_A": 10.8, "surface_cell": {"a": 8.06, "b": 21.98, "gamma": 90.0}}}, "values": {"surface_energy_J_per_m2": 1.07, "work_function_eV": 3.73, "tensile_surface_stress_averaged_over_directions_N_per_m": 0.4, "outer_atoms_move_out_from_slab_middle_A": {"Mg": -0.21, "Au": -0.33}}, "ground_state": {"method": "r²SCAN", "program": "dft", "energy_above_hull_meV_per_atom": 0, "magnetic_order": "none"}, "notes_on_the_results": {"notes": ["Relaxing moves Mg atoms by up to 1.1 Å, so the values are of a face that has rearranged, and may no longer end as it was cut.", "Another cut of this face gives 1.03 J/m², as the mean of its two sides."]}, "run_times": {"this_property": ["The learned potential PET-OMat, first guess at the structure, which DFT may not use (24 atoms): 10 s on 4 vCPUs (AMD EPYC).", "The learned potential PET-OMat, screening and relaxations of candidate slabs, 3 runs (at most 112 atoms): from 2.2 min (1 face) to 9.3 min (12 faces) on 16 vCPUs (AMD EPYC), summing to 15 min.", "r²SCAN relaxation in a fixed cell, 5 runs (cell with vacuum): from 24 s (48 atoms, 25 k-points, 4 steps) to 2.8 min (96 atoms, 10 k-points, 5 steps) on 16 vCPUs (AMD EPYC), summing to 7.3 min.", "r²SCAN single point, 9 runs: from 18 s (24 atoms, 392 k-points) to 3.4 min (96 atoms, 21 k-points, cell with vacuum) on 16 vCPUs (AMD EPYC), summing to 12 min.", "Together these used 9.2 vCPU-hours.", "These runs were for 5 cuts of its faces together."]}}